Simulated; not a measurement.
{"formula": "KIn4I5", "space_group": "I4/m", "property": "relaxed structure and formation energy", "method": {"name": "r²SCAN+rVV10", "program": "our DFT code"}, "notes": ["A learned potential took the relaxation's first steps, and DFT finished it. No distortion of lower symmetry was looked for, except any that an order of spins or orbitals brings, so the crystal may be unstable against one.", "The values with spin–orbit coupling rest on a further run, with no atom moved. All the others leave it out. In our tests on six compounds, our DFT code and VASP differed by 0.01 eV per atom on average in the coupling's effect on the formation energy.", "The hull is built from a list of measured and predicted phases of these elements, in the same method. Most of those were relaxed by a learned potential and then loosely by DFT, which in a few left the potential's cell as it was.", "A label such as I1 counts that element's sites, in the structure's order.", "The formation energy is relative to bcc K, fcc In and solid I₂.", "Our list of phases has no other structure of this formula, so none was compared.", "The gap of a halide in r²SCAN+rVV10 is typically 25 to 35% too narrow, by our tests."], "values": {"formation_energy_eV_per_atom": -0.703, "energy_above_hull_meV_per_atom": 53, "cohesive_energy_eV_per_atom": 2.58, "band_gap_eV": 1.73, "gap_is_direct": true, "least_direct_gap_eV": 1.73, "density_g_per_cm3": 4.55, "volume_Å3_per_atom": 41.33, "magnetic_order": "none", "formation_energy_with_spin_orbit_eV_per_atom": -0.687, "band_gap_with_spin_orbit_eV": 1.67, "least_direct_gap_with_spin_orbit_eV": 1.67, "dimensions_of_bonding": 3, "is_polar": false, "nearest_neighbours_Å": {"In–I": 3.44, "K–I": 3.45}, "neighbours": {"K": "6 I (2 at 3.45 and 4 at 3.47 Å) [KI₆ octahedron]", "In": "6 I at 3.44 to 3.48 Å [InI₆ octahedron]", "I1": "2 K at 3.45 Å and 4 In at 3.47 Å", "I2": "5 In (1 at 3.44, 3 at 3.45 and 1 at 3.48 Å) and 1 K at 3.47 Å"}, "lowest_mixture_of_other_formulas": [{"formula": "InI", "space_group": "Cmcm", "share_of_atoms": 0.8, "formation_energy_eV_per_atom": -0.522, "structure_is_from": "the Materials Project"}, {"formula": "KI", "space_group": "Fm-3m", "share_of_atoms": 0.2, "formation_energy_eV_per_atom": -1.693, "structure_is_from": "the Materials Project"}], "energy_above_that_mixture_meV_per_atom": 53}, "structure": {"cell": {"a": 10.943, "c": 6.903}, "sites": [["K", "2a", 0, 0, 0], ["In", "8h", 0.2002, 0.3978, 0], ["I", "2b", 0, 0, 0.5], ["I", "8h", 0.0998, 0.6992, 0]], "relaxed_in": "r²SCAN+rVV10", "before_relaxation": {"source": "a calculated one from the Alexandria database", "space_group": "I4/m", "cell": {"a": 11.145, "c": 7.034}, "sites": [["K", "2a", 0, 0, 0], ["In", "8h", 0.2005, 0.3967, 0], ["I", "2b", 0, 0, 0.5], ["I", "8h", 0.1002, 0.6978, 0]]}}, "notes_on_the_results": {"notes": ["Through its 6 I, In shares edges with 9 In, and corners with 5 In (In–I–In 179 to 180°). That count leaves out K.", "The relaxed crystal is itself among the listed phases, one from Alexandria.", "No moments survive from a start with parallel spins.", "The band gap is direct, at the zone-boundary point k = (0.5, 0, 0.5). Here k is in the reciprocal axes of the conventional cell."], "on_the_method": {"known_error": "On compounds with a large volume per atom in our tests, it missed measured formation enthalpies by 0.06 eV per atom and volumes by 1.7% on average. Its competing phases and elements may have used any of our builds. Put on one zero, their energies agreed within 0.13 meV per atom in nine of ten, but about one magnetic run in fifty ended in another state."}}, "run_times": {"relaxation_and_ground_state": ["The learned potential PET-MAD, first guess at the structure, which DFT may not use (10 atoms): 10 s on 4 vCPUs (AMD EPYC).", "Our DFT code, r²SCAN+rVV10 single point, 2 runs (10 atoms): 8 s (3×3×3 k-mesh) and 17 s (24 k-points, spin-polarised) on 4 vCPUs (Intel Xeon).", "Our DFT code, r²SCAN+rVV10 relaxation (10 atoms, 24 k-points, 5 steps): 43 s on 4 vCPUs (Intel Xeon).", "Our DFT code, r²SCAN+rVV10 relaxation (10 atoms, 96 k-points, 2 steps): 6 s on 16 vCPUs (Intel Xeon).", "Our DFT code, r²SCAN+rVV10 single point with band energies, 2 runs (10 atoms, 32 k-points): 9 s (bands at 37 k-points) and 9 s (bands at 38 k-points) on 16 vCPUs (Intel Xeon).", "Our DFT code, r²SCAN+rVV10+SOC single point with band energies (10 atoms, 3×3×3 k-mesh, bands at 7 k-points): 12 s on 16 vCPUs (Intel Xeon).", "Together these used 15 vCPU-minutes."]}}